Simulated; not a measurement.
{"formula": "Li2MnGeBr6", "space_group": "R3", "property": "relaxed structure and formation energy", "method": {"name": "r²SCAN+U+rVV10 (U = 1.7 eV on Mn)", "program": "dft", "known_error": "On oxides and halides with a U in our tests, it missed measured formation enthalpies by 0.03 eV per atom and volumes by 2% on average. Its competing phases and elements may have used any of our builds. Put on one zero, their energies agreed within 0.13 meV per atom in nine of ten, but about one magnetic run in fifty ended in another state."}, "notes": ["A learned potential took the relaxation's first steps, and DFT finished it. No distortion of lower symmetry was looked for, except any that an order of spins or orbitals brings, so the crystal may be unstable against one.", "The hull is built from a list of measured and predicted phases of these elements, in the same method. Most of those were relaxed by a learned potential and then loosely by DFT, which in a few left the potential's cell as it was.", "The energies of the metals with a U, and of O₂, F₂ and Cl₂, each have a shift that is fitted to measured formation enthalpies.", "A label such as Li1 counts that element's sites, in the structure's order.", "Our list of phases has no other structure of this formula, so none was compared.", "Its gap is called direct or indirect in the zone of the magnetic cell, which is twice as large as the crystal's primitive cell and folds its bands.", "In our tests on five chlorides and bromides, the gap in r²SCAN with a U was up to 1.5 eV too narrow.", "r²SCAN+U+rVV10 can choose the wrong magnetic order, or give one to a crystal that really has none."], "values": {"formation_energy_eV_per_atom": -1.209, "energy_above_hull_meV_per_atom": 32, "band_gap_eV": 3.24, "gap_is_direct": false, "least_direct_gap_eV": 3.35, "density_g_per_cm3": 4.14, "volume_Å3_per_atom": 24.88, "magnetic_order": "antiferromagnetic", "kind_of_order_is_decided_in_this_method": true, "net_moment_μB_per_formula_unit": 0.0, "dimensions_of_bonding": 3, "is_polar": true, "nearest_neighbours_Å": {"Li–Br": 2.66, "Mn–Br": 2.66, "Ge–Br": 2.75}, "neighbours": {"Li1": "6 Br (3 at 2.66 and 3 at 2.78 Å) [LiBr₆ octahedron, angles 86 to 96°]", "Li2": "6 Br (3 at 2.66 and 3 at 2.79 Å) [LiBr₆ octahedron, angles 82 to 96°]", "Mn": "6 Br (3 at 2.66 and 3 at 2.73 Å) [MnBr₆ octahedron, angles 84 to 97°]", "Ge": "6 Br (3 at 2.75 and 3 at 2.85 Å) [GeBr₆ octahedron, angles 84 to 97°]", "Br1": "2 Li at 2.66 and 2.79 Å, 1 Mn at 2.73 Å and 1 Ge at 2.75 Å", "Br2": "1 Mn at 2.66 Å, 2 Li at 2.66 and 2.78 Å and 1 Ge at 2.85 Å"}, "shortest_distances_of_other_pairs_Å": {"Li–Ge": 3.51, "Li–Mn": 3.55}, "lowest_mixture_of_other_formulas": [{"formula": "Li2MnBr4", "space_group": "Cmmm", "share_of_atoms": 0.7, "formation_energy_eV_per_atom": -1.532, "structure_is_from": "the Materials Project"}, {"formula": "GeBr2", "space_group": "P2_1/c", "share_of_atoms": 0.3, "formation_energy_eV_per_atom": -0.563, "structure_is_from": "the Materials Project"}], "energy_above_that_mixture_meV_per_atom": 32}, "structure": {"cell": {"a": 6.778, "c": 18.763}, "sites": [["Li", "3a", 0, 0, 0], ["Li", "3a", 0, 0, 0.4969], ["Mn", "3a", 0, 0, 0.686], ["Ge", "3a", 0, 0, 0.1872], ["Br", "9b", 0.0105, 0.693, 0.5939], ["Br", "9b", 0.0087, 0.3427, 0.7574]], "relaxed_in": "r²SCAN+U+rVV10 (U = 1.7 eV on Mn)", "before_relaxation": {"source": "a calculated one from the Alexandria database", "space_group": "R3", "cell": {"a": 6.878, "c": 18.95}, "sites": [["Li", "3a", 0, 0, 0], ["Li", "3a", 0, 0, 0.4977], ["Mn", "3a", 0, 0, 0.6868], ["Ge", "3a", 0, 0, 0.1877], ["Br", "9b", 0.006, 0.6948, 0.5955], ["Br", "9b", 0.0139, 0.3406, 0.7582]]}}, "notes_on_the_results": {"notes": ["Through its 6 Br, Li1 shares a face with 1 Ge, edges with 3 Mn, and corners with 6 Li (Li–Br–Li 132 to 135°) and 3 Ge. Through its 6 Br, Li2 shares a face with 1 Mn, edges with 3 Ge, and corners with 6 Li (Li–Br–Li 132 to 135°) and 3 Mn. Through its 6 Br, Mn shares a face with 1 Li, edges with 3 Li, and corners with 3 Li and 6 Ge. Through its 6 Br, Ge shares a face with 1 Li, edges with 3 Li, and corners with 3 Li and 6 Mn.", "The formation energy is relative to bcc Li, Mn's fitted energy, diamond Ge and solid Br₂.", "Occupations of the d shells' natural orbitals, out of 1 for each spin, with U = 1.7 eV on Mn: Mn, majority 1.00 × 3, 0.99 × 2 and minority 0.10 × 2, 0.02 × 3."]}, "run_times": {"relaxation_and_ground_state": ["The learned potential PET-OMat, first guess at the structure, which DFT may not use (10 atoms): 14 s on 4 vCPUs (Intel Xeon).", "r²SCAN+U+rVV10 single point, 3 runs (10 atoms, spin-polarised): from 9 s (50 k-points, light settings) to 11 s (50 k-points) on 4 vCPUs (Intel Xeon), summing to 30 s.", "r²SCAN+U+rVV10 single point, 6 runs (spin-polarised): from 7 s (20 atoms, 25 k-points, light settings) to 46 s (20 atoms, 100 k-points) on 16 vCPUs (Intel Xeon), summing to 1.9 min.", "r²SCAN+U+rVV10 relaxation (10 atoms, 50 k-points, spin-polarised, 5 steps): 15 s on 16 vCPUs (Intel Xeon).", "r²SCAN+U+rVV10 single point with band energies, 3 runs (20 atoms, 100 k-points, spin-polarised): from 68 s (bands at 30 k-points) to 2.8 min (bands at 91 k-points) on 16 vCPUs (Intel Xeon), summing to 6.2 min.", "Together these used 2.3 vCPU-hours."]}}